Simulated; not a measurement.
{"formula": "CsLiBr2", "space_group": "P4/nmm", "property": "Seebeck coefficient against doping and temperature", "of": {"carriers": "electrons"}, "method": {"name": "Boltzmann equation at a constant relaxation time, on r²SCAN's bands with spin–orbit coupling and without rVV10", "program": "The DFT code and BoltzTraP2 26.3.1", "known_error": "In our only tests with gaps over 1 eV in r²SCAN, on three oxides and TiCoSb, whose gaps reach 2.2 eV, it fell short of all 14 measured coefficients, typically by a third. Our checks add no k-points between the lines that a note describes, so a value can occasionally be off by several times what they show, above all where many bands cross near an edge, as in a supercell."}, "notes": ["Each mass is that of one parabolic band with as many electrons and the same conductivity or Seebeck coefficient.", "The values without an axis are for grains of all orientations side by side.", "While one sign of carrier conducts, the coefficient depends on how the relaxation time changes with energy, and not on its length. The second set of values has scattering in proportion to the density of states, which in doped crystals missed measurements by more, nearly always falling short, and sometimes had the wrong sign.", "Doping only moves the Fermi level in the static crystal's bands, which is crude at 10²¹ per cm³. Phonon drag and polarons are left out, and whether the crystal can be so doped or so heated isn't calculated.", "The remaining notes are on the crystal's structure and ground state.", "The gap of a halide in r²SCAN+rVV10 is typically 25 to 35% too narrow, by our tests."], "caution": "Some of these results are doubtful; see the notes after them.", "structure": {"origin_choice": 2, "cell": {"a": 5.135, "c": 9.798}, "sites": [["Cs", "2c", 0.25, 0.25, 0.2982], ["Li", "2c", 0.25, 0.25, 0.9157], ["Br", "2a", 0.75, 0.25, 0], ["Br", "2c", 0.25, 0.25, 0.6627]], "relaxed_in": "r²SCAN+rVV10", "starting_structure": "a calculated one from the Materials Project"}, "values": {"net_doping_per_cm3": [1e+18, 1e+19, 1e+20, 1e+21], "seebeck_coefficient_microvolt_per_K": {"300 K": [-364, -177, -51, null], "600 K": [-454, -261, -100, null], "900 K": [-512, -317, -145, null]}, "seebeck_coefficient_with_scattering_by_density_of_states_microvolt_per_K": {"300 K": [-319, -138, -30, null], "600 K": [-405, -213, -59, null], "900 K": [-454, -259, -85, null]}, "seebeck_coefficient_by_axis_microvolt_per_K": {"a": {"300 K": [-364, -177, -52, null], "600 K": [-455, -261, -101, null], "900 K": [-514, -318, -148, null]}, "c": {"300 K": [-364, -177, -51, null], "600 K": [-454, -260, -99, null], "900 K": [-510, -314, -140, null]}}, "conductivity_over_relaxation_time_1e18_per_ohm_m_s": {"300 K": [0.076, 0.75, 7.0, null], "600 K": [0.073, 0.73, 6.9, null], "900 K": [0.07, 0.7, 6.6, null]}, "conductivity_over_relaxation_time_by_axis_1e18_per_ohm_m_s": {"a": {"300 K": [0.077, 0.76, 7.1, null], "600 K": [0.075, 0.74, 7.0, null], "900 K": [0.072, 0.71, 6.8, null]}, "c": {"300 K": [0.073, 0.73, 6.8, null], "600 K": [0.071, 0.7, 6.6, null], "900 K": [0.068, 0.67, 6.3, null]}}, "fermi_level_above_the_conduction_band_bottom_eV": {"300 K": [-0.04, 0.03, 0.2, null], "600 K": [-0.14, -0.01, 0.19, null], "900 K": [-0.26, -0.08, 0.17, null]}, "conductivity_mass_in_electron_masses": {"300 K": [0.37, 0.38, 0.4, null], "600 K": [0.38, 0.39, 0.41, null], "900 K": [0.4, 0.4, 0.43, null]}, "seebeck_mass_in_electron_masses": {"300 K": [0.36, 0.36, 0.37, null], "600 K": [0.37, 0.37, 0.39, null], "900 K": [0.39, 0.39, 0.42, null]}, "highest_power_factor_over_relaxation_time_1e10_W_per_m_K2_s": {"300 K": 2.5, "600 K": 9.2, "900 K": 19}, "doping_at_that_power_factor_per_cm3": {"300 K": 5e+20, "600 K": 5e+20, "900 K": 6e+20}, "seebeck_coefficient_at_that_power_factor_microvolt_per_K": {"300 K": -30, "600 K": -55, "900 K": -78}, "with_a_coefficient_of_at_least_100_microvolt_per_K": {"highest_power_factor_over_relaxation_time_1e10_W_per_m_K2_s": {"300 K": 2.5, "600 K": 7.0, "900 K": 16}, "doping_at_that_power_factor_per_cm3": {"300 K": 2e+19, "600 K": 6e+19, "900 K": 3e+20}, "seebeck_coefficient_at_that_power_factor_microvolt_per_K": {"300 K": -130, "600 K": -126, "900 K": -100}}, "gap_of_these_bands_eV": 5.08}, "ground_state": {"method": "r²SCAN+rVV10", "program": "dft", "energy_above_hull_meV_per_atom": 1, "magnetic_order": "none"}, "notes_on_the_results": {"notes": ["The bands have a gap of 5.08 eV, against a gap of 5.10 eV without spin–orbit coupling. Without spin–orbit coupling the ground state has a narrower gap, of 4.99 eV, but these bands' own was kept.", "Within 0.3 eV of their bottom, the conduction bands have minima at Γ (one valley).", "The sums count the calculated bands' states within 1.2 eV of the band edges, with BoltzTraP2's limit on the Fermi function's argument (fd._FD_XMAX) set to 60. For the second set, our script finds the mean squared velocity at each energy in bins of 0.005 meV, on up to eight randomly shifted k-meshes.", "BoltzTraP2 interpolated the bands from 329 k-points that symmetry leaves distinct, and misses further points near the edges by about 1 meV. The crystal's lattice planes lie up to 9.8 Å apart, so each k-point near a band edge was put on a line of 12 across the zone, at right angles to those planes. As a check, the sums were repeated with lines of half as many, and with a Fourier series that is smoother from one line to the next, each time with other random shifts. That changes the given tables of Seebeck coefficients and conductivities by 1% or less, with a coefficient's size taken as at least 86 μV/K and at most 500.", "A null Seebeck coefficient at one doping is where the Fermi level would lie over 0.5 eV beyond the gap, which wasn't calculated.", "The highest power factor is sought among the dopings of 10¹⁷ to 10²¹ per cm³ that give the coefficient the carriers' own sign, and leave the Fermi level within 0.5 eV of the gap. At 300, 600 and 900 K it is still rising at one of those limits. At 300, 600 and 900 K its coefficient is under 100 μV/K in size, so the carriers' own conduction of heat would leave a poor thermoelectric."]}, "run_times": {"this_property": ["r²SCAN single point, 2 runs (8 atoms): 6 s (75 k-points) and 9 s (150 k-points) on 4 vCPUs (AMD EPYC).", "r²SCAN single point with band energies, 3 runs (8 atoms, 75 k-points): from 7 s (bands at 12 k-points) to 10 s (bands at 43 k-points) on 4 vCPUs (AMD EPYC), summing to 24 s.", "r²SCAN+SOC single point with band energies, 3 runs (8 atoms, 75 k-points): from 8 s (bands at 24 k-points) to 16 s (bands at 117 k-points) on 16 vCPUs (AMD EPYC), summing to 38 s.", "r²SCAN+SOC single point with band energies (8 atoms, 75 k-points, bands at 135 k-points): 2.1 min on 4 vCPUs (Intel Xeon).", "BoltzTraP2, band interpolation and Boltzmann transport, 3 runs (8 atoms, 14 bands): from 12 s to 14 s (both of those: 329 irreducible k-points) on 4 vCPUs (AMD EPYC), summing to 39 s.", "BoltzTraP2, band interpolation and search for valleys (8 atoms, 14 bands, 200 irreducible k-points): 2 s on 4 vCPUs (Intel Xeon).", "Together these used 24 vCPU-minutes."]}}